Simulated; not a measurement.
{"formula": "SrRuO3", "space_group": "Pnma", "property": "dilute substitutional solute", "of": {"solute": "F", "on_the_site_of": "O"}, "method": {"name": "r²SCAN supercell, relaxed in a fixed cell and corrected for its strain", "program": "dft", "known_error": "In pure non-magnetic metals, plain r²SCAN missed 22 measured heats of solution by 0.13 eV on average and up to 0.5, 32 changes of volume by 0.6 Å³ and up to 3.8, with transition metals' the worst, and 18 bindings with a vacancy by 0.07 eV and up to 0.2, and all three heats at saturation were 0.3 to 0.7 eV too high; no compound was checked; no magnet was checked in this functional."}, "notes": ["No site between the atoms was calculated. Each relaxation kept its starting symmetry, so a lower form with less would have been missed. Zero-point motion and the entropy of vibrations are left out.", "An element's sites are numbered in the order in which the structure lists them.", "The remaining notes are on the crystal's structure and ground state.", "Without a U, r²SCAN can turn an insulating oxide or halide with moments into a metal.", "r²SCAN can give a metal moments that are too large, or that the real one lacks, and can choose the wrong order."], "caution": "The crystal's structure or ground state is in some doubt; see the notes after the results.", "values": {"replaces": "O", "site": ["O", "8d", 0.2208, 0.5294, 0.721], "heat_of_solution_from_its_element_eV": -2.75, "chemical_potential_of_the_replaced_atom_for_that_heat_from_its_element_eV": -1.98, "heat_of_solution_at_saturation_eV": 1.36, "change_of_volume_Å3_per_solute_atom": 3.3}, "structure": {"cell": {"a": 5.544, "b": 7.846, "c": 5.579}, "sites": [["Sr", "4c", 0.0231, 0.25, 0.4966], ["Ru", "4a", 0, 0, 0], ["O", "4c", 0.4957, 0.25, 0.5564], ["O", "8d", 0.2208, 0.5294, 0.721]], "relaxed_in": "r²SCAN", "starting_structure": "a calculated one from the Materials Project"}, "ground_state": {"method": "r²SCAN", "program": "dft", "energy_above_hull_meV_per_atom": 0, "magnetic_order": "ferromagnetic"}, "notes_on_the_results": {"notes": ["One atom of F took the place of one of O in a ferromagnetic supercell of 80 atoms that repeats every 11.1 Å, and the atoms were relaxed in the fixed cell. Each of two unlike sites was calculated.", "Its heat of solution on O2 is −2.75 eV, counted from F₂ molecules, so dissolving it gives off heat. That is for the growth of the host that favours the solute most, with a chemical potential, counted from the element at 0 K, of −1.98 eV for O, in equilibrium with elemental Ru and solid Sr₄Ru₃O₁₀ from the Materials Project. It would be −2.73 eV on O1. At saturation the heat on O2 is 1.36 eV, with chemical potentials, counted from the elements at 0 K, of −3.92 eV for F and −1.79 eV for O, in equilibrium with elemental Ru, solid RuO₂ from the Materials Project and solid SrF₂ from the Materials Project. The higher that is, the less dissolves there. The other elements' sites weren't calculated, and may be cheaper.", "Relaxing moves the nearest atoms: 2 Ru by 0.12 Å outwards on average. By the cell's stress and the host's bulk modulus, each atom of F would swell the crystal by 3.3 Å³, or 27% of a mean atom's volume. The F has next to no moment. It changes the crystal's net moment by −1.00 μB.", "The remaining notes are on the crystal's structure and ground state.", "The ground state leaves out spin–orbit coupling, which is strong on Ru, and can change or remove the moments, and with them the order and any gap."]}, "run_times": {"this_property": ["Choice of a supercell: 3 s on 16 vCPUs (AMD EPYC).", "r²SCAN single point (20 atoms, 576 k-points, spin-polarised): 87 s on 4 vCPUs (Intel Xeon 6975P-C).", "r²SCAN single point, 3 runs (spin-polarised): from 32 s (20 atoms, 576 k-points) to 6.9 min (80 atoms, 144 k-points) on 16 vCPUs (AMD EPYC), summing to 8.0 min.", "r²SCAN single point (80 atoms, 144 k-points, spin-polarised): 6.3 min on 32 vCPUs (AMD EPYC).", "r²SCAN relaxation in a fixed cell, 4 runs (80 atoms, 16 k-points, spin-polarised): from 85 s (4 steps) to 4.1 min (5 steps) on 16 vCPUs (AMD EPYC), summing to 8.8 min.", "Together these used 8.0 vCPU-hours.", "Its runs, timed or not, include those on the perfect crystal, but not any shared ones behind its elements' energies and its competing phases."]}}